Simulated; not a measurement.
{"formula": "CaHfRh4Si4", "space_group": "P4/mmm", "property": "plasma frequency and Fermi velocity", "method": {"name": "r²SCAN", "program": "The DFT code and BoltzTraP2 26.3.1", "known_error": "In our tests on 28 metals, its plasma frequencies missed the measured ones by 13% in the median and were mostly too high, most of all in the magnets Fe and FeSn, at 1.7 and 2.6 times the measured."}, "notes": ["BoltzTraP2 interpolated the bands from 2023 irreducible k-points. The sums over the Fermi surface are at 300 K, without spin–orbit coupling. The plasma frequency is Drude's, unscreened. All electrons are taken to have one mean free path λ, which isn't calculated. Correlations that make electrons heavier are left out."], "structure": {"cell": {"a": 3.986, "c": 9.913}, "sites": [["Ca", "1a", 0, 0, 0], ["Hf", "1d", 0.5, 0.5, 0.5], ["Rh", "4i", 0, 0.5, 0.2569], ["Si", "2g", 0, 0, 0.3837], ["Si", "2h", 0.5, 0.5, 0.1268]], "relaxed_in": "r²SCAN", "starting_structure": "a calculated one, made by putting other elements into a structure from the Materials Project or the Crystallography Open Database and relaxing it with the learned potential PET-OMat"}, "values": {"plasma_frequency_eV": 3.1, "rms_fermi_velocity_1e5_m_per_s": 5.29, "resistivity_times_mean_free_path_1e-16_ohm_m2": 29.0, "lowest_plasma_frequency_eV": 2.73, "highest_plasma_frequency_eV": 3.27, "resistivity_times_mean_free_path_along_best_axis_1e-16_ohm_m2": 25.5, "resistivity_times_mean_free_path_along_worst_axis_1e-16_ohm_m2": 39.7}, "ground_state": {"method": "r²SCAN", "program": "dft", "energy_above_hull_meV_per_atom": 25, "magnetic_order": "none"}, "notes_on_the_results": {"notes": ["The plasma frequency is 3.27 eV in the ab plane and 2.73 along c, with a root mean square of 3.10. On their own k-mesh, these sums have 0.21 states per eV and atom at the Fermi level.", "The resistivity times λ is 25.5 × 10⁻¹⁶ Ω m² in the ab plane and 39.7 along c, with a harmonic mean of 29.0."]}, "run_times": {"this_property": ["r²SCAN single point with band energies (10 atoms, 294 k-points, bands at 56 k-points): 15 s on 4 vCPUs (AMD EPYC).", "r²SCAN single point with band energies, 9 runs (10 atoms, 294 k-points): from 9 s (bands at 140 k-points) to 22 s (bands at 1,012 k-points) on 16 vCPUs, summing to 2.1 min.", "BoltzTraP2, band interpolation and Boltzmann transport, 5 runs (10 atoms, 5 bands): from 5 s (56 irreducible k-points) to 41 s (2,023 irreducible k-points) on 4 vCPUs (AMD EPYC), summing to 68 s.", "Together these used 39 vCPU-minutes."]}}